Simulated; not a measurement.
{"formula": "LiCd4Ge5O14(OH)", "space_group": "P-1", "property": "band gap", "method": {"name": "HSE06, without phonons or spin–orbit coupling, but for the values that name the coupling", "program": "dft", "known_error": "In our tests on 31 oxides and halides of Zn, Cd, Ga, In, Ge, Sn or Sb, HSE06's gap was nearly always narrower than the measured one, by 0.55 eV on average."}, "notes": ["HSE06's band edges were sought on its k-mesh, at points where the ground state's bands lie at or near their edges, and where its own levels pointed to a narrower gap. So a place that symmetry doesn't fix is usually taken from those bands, and is only rough.", "Coordinates of k are in the reciprocal axes of the conventional cell."], "structure": {"cell": {"a": 7.078, "b": 7.943, "c": 12.288, "alpha": 105.49, "beta": 93.08, "gamma": 94.44}, "sites": [["Li", "2i", 0.1766, 0.364, 0.4047], ["Cd", "2i", 0.225, 0.7561, 0.9808], ["Cd", "2i", 0.3156, 0.9634, 0.2646], ["Cd", "2i", 0.3673, 0.1824, 0.5568], ["Cd", "2i", 0.4458, 0.4037, 0.8504], ["Ge", "2i", 0.0708, 0.5259, 0.1743], ["Ge", "2i", 0.141, 0.7236, 0.4436], ["Ge", "2i", 0.2061, 0.9912, 0.7738], ["Ge", "2i", 0.2792, 0.1812, 0.0418], ["Ge", "2i", 0.3946, 0.6441, 0.6479], ["O", "2i", 0.0086, 0.0049, 0.3038], ["O", "2i", 0.0646, 0.208, 0.4957], ["O", "2i", 0.0805, 0.5448, 0.3216], ["O", "2i", 0.1035, 0.2977, 0.1192], ["O", "2i", 0.1444, 0.0662, 0.913], ["O", "2i", 0.1519, 0.4731, 0.8895], ["O", "2i", 0.235, 0.5885, 0.5245], ["O", "2i", 0.2449, 0.6756, 0.1506], ["O", "2i", 0.2724, 0.7765, 0.7597], ["O", "2i", 0.3162, 0.886, 0.4368], ["O", "2i", 0.3393, 0.0109, 0.0956], ["O", "2i", 0.3806, 0.1199, 0.7316], ["O", "2i", 0.4023, 0.2387, 0.3787], ["O", "2i", 0.4411, 0.4524, 0.6788], ["O", "2i", 0.4658, 0.3237, 0.0242], ["H", "2i", 0.0216, 0.0814, 0.3878]], "relaxed_in": "r²SCAN", "starting_structure": "a calculated one from the Materials Project"}, "values": {"band_gap_eV": 3.67, "gap_type": "indirect", "valence_top_at": "near k = (0.44, 0.16, 0.11)", "conduction_bottom_at": "Γ", "least_direct_gap_eV": 3.73, "least_direct_gap_at": "Γ", "band_gap_with_spin_orbit_eV": 3.67}, "ground_state": {"method": "r²SCAN", "program": "dft", "energy_above_hull_meV_per_atom": 1, "band_gap_eV": 2.57, "magnetic_order": "none"}, "notes_on_the_results": {"notes": ["Spin–orbit coupling doesn't change the gap in r²SCAN on this structure, and so is taken not to change HSE06's."]}, "run_times": {"this_property": ["HSE06 single point with band energies (52 atoms, 18 k-points, bands at 7 k-points): 2.6 min on 32 vCPUs (Intel Xeon).", "r²SCAN+SOC single point with band energies (52 atoms, 18 k-points, with a search for the band edges over many further k-points): 2.1 min on 16 vCPUs (Intel Xeon).", "Together these used 2.0 vCPU-hours.", "Of these, the runs added for a study of the band edges with spin–orbit coupling (methods run: r²SCAN+SOC) used 33 vCPU-minutes.", "A calculation may also rest on runs that weren't added for it."]}}